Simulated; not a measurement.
{"formula": "TiMnPd4", "space_group": "C2/m", "property": "altermagnetism and spin splitting", "method": {"name": "r²SCAN", "program": "dft", "known_error": "Its classing of a given order agreed with a second analysis for all 137 antiferromagnets in our tests, so it is as sure as the calculated order and structure."}, "notes": ["The remaining notes are on the crystal's structure and ground state.", "r²SCAN can give a metal moments that are too large, or that the real one lacks, and can choose the wrong order."], "structure": {"cell": {"a": 9.138, "b": 3.562, "c": 5.824, "beta": 108.89}, "sites": [["Ti", "2a", 0, 0, 0], ["Mn", "2c", 0, 0, 0.5], ["Pd", "4i", 0.3418, 0, 0.167], ["Pd", "4i", 0.3401, 0, 0.6732]], "relaxed_in": "r²SCAN", "starting_structure": "a calculated one from the Alexandria database"}, "values": {"is_altermagnet": false, "largest_spin_moment_within_a_sphere_μB": 4.01}, "ground_state": {"method": "r²SCAN", "program": "dft", "energy_above_hull_meV_per_atom": 88, "magnetic_order": "antiferromagnetic"}, "notes_on_the_results": {"notes": ["In the calculated order, spins are parallel out to 3.56 Å, and opposed in all of the Mn–Mn pairs at 4.90 Å and in none at 5.82 Å. The real crystal's pattern can be another.", "It isn't an altermagnet, since a translation takes one spin's atoms to the other's, which makes the two spins' bands the same at every k-point. None of the orders that were searched is one."]}}